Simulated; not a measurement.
{"formula": "HoB2", "space_group": "P6/mmm", "property": "relaxed structure and ground state", "method": {"name": "BEEF-vdW", "program": "VASP 6.6.1", "in_general": "The crystal is relaxed with density functional theory in VASP, a plane-wave PAW code, using BEEF-vdW, a nonlocal van der Waals functional that was trained on molecules, solids and surfaces, with spin. DFT starts from a learned potential's guess (PET-MAD or PET-OMat) where that lies near the starting structure, and from the starting structure too where the guess goes far. A few collinear magnetic orders are tried wherever a moment survives, and the relaxation keeps the starting symmetry unless such an order lowers it. All this is at 0 K, for perfectly ordered crystals, without zero-point energy, spin–orbit coupling or a Hubbard U. VASP gives the energies, forces and stresses, and our own optimiser moves the atoms and the cell, with the stress corrected for the finite cutoff.", "caveats": ["Holding 4f in the core can leave false steps in formation energy against La and Lu, which keep it in the valence. We haven't measured them in BEEF-vdW. A frozen 4f shell overstates the lanthanides' contraction. In our r²SCAN tests against measured cells, insulators' volumes were typically 2% too large with Pr or Nd and 1 to 2% too small with Dy to Tm, against 0.5% too large with Y, La or Lu.", "Our PAW files hold the 4f electrons of Ho in the core, as those of a trivalent ion, so its 4f moments and levels are left out unless a method treats that shell by name."]}, "notes": ["Ho is calculated as trivalent, with its 4f electrons held in the core, so their moment and levels are left out.", "Holding 4f in the core can leave false steps in formation energy against La and Lu, which keep it in the valence. We haven't measured them in BEEF-vdW. A frozen 4f shell overstates the lanthanides' contraction. In our r²SCAN tests against measured cells, insulators' volumes were typically 2% too large with Pr or Nd and 1 to 2% too small with Dy to Tm, against 0.5% too large with Y, La or Lu."], "values": {"volume_Å3_per_atom": 11.91, "density_g_per_cm3": 8.67, "formation_energy_eV_per_atom": -0.611, "band_gap_eV": 0.0, "magnetic_order_without_4f_moments": "none"}, "structure": {"cell": {"a": 3.28, "c": 3.834}, "sites": [["Ho", "1a", 0, 0, 0], ["B", "2d", "1/3", "2/3", 0.5]], "relaxed_in": "BEEF-vdW", "starting_structure": "a measured one from the Crystallography Open Database", "before_relaxation": {"space_group": "P6/mmm", "cell": {"a": 3.281, "c": 3.813}, "sites": [["Ho", "1a", 0, 0, 0], ["B", "2d", "1/3", "2/3", 0.5]]}}, "measured": ["Measured at an unlisted temperature: a = 3.281 Å and c = 3.813 Å (Institute of Physics, Conference Series 37, 255, 1978; COD 1510717). The relaxed volume is 0.5% larger."], "notes_on_the_results": {"notes": ["Relaxed HoB₂: space group P6/mmm, 3 atoms in the primitive cell, 11.91 Å³ per atom, 8.67 g/cm³", "Neighbours: Ho has 12 B at 2.69 Å and 6 Ho at 3.28 Å. B has 3 B at 1.89 Å and 6 Ho at 2.69 Å.", "Formation energy: −0.611 eV per atom, from hcp Ho (space group P6_3/mmc) and α-rhombohedral B (space group R-3m).", "Magnetism: no moments. No lower state came from starting with parallel spins. Ho's 4f moment is left out, since its 4f electrons are held in the core.", "Band gap (BEEF-vdW): none, so it is a metal. The density of states at the Fermi level, averaged over about 0.1 eV, is 0.32 per eV per atom."]}, "run_times": {"this_calculation": ["VASP, BEEF-vdW single point, 3 runs (3 atoms, light settings): from 9 s (800 k-points) to 24 s (800 k-points, spin-polarised) on 16 vCPUs, summing to 47 s.", "The learned potential PET-OMat, finite-difference Hessian to precondition DFT's relaxation, 2 runs (3 atoms): 7 to 9 s each on 4 vCPUs (Intel Xeon).", "VASP, BEEF-vdW relaxation, 2 runs (3 atoms, 3 steps): 29 s (648 k-points) and 44 s (3,584 k-points) on 16 vCPUs.", "VASP, BEEF-vdW single point with band energies (3 atoms, 1,440 k-points, bands at 248 k-points): 75 s on 16 vCPUs (AMD EPYC).", "Together these used 53 vCPU-minutes."]}}